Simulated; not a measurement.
{"formula": "Ba2B6O9(OH)4", "space_group": "P2_1", "property": "relaxed structure and ground state", "method": {"name": "rev-vdW-DF2", "program": "VASP 6.6.1", "in_general": "The crystal is relaxed with density functional theory in VASP, a plane-wave PAW code, using rev-vdW-DF2, a nonlocal van der Waals functional, with spin. DFT starts from a learned potential's guess (PET-MAD or PET-OMat) where that lies near the starting structure, and from the starting structure too where the guess goes far. A few collinear magnetic orders are tried wherever a moment survives, and the relaxation keeps the starting symmetry unless such an order lowers it. All this is at 0 K, for perfectly ordered crystals, without zero-point energy, spin–orbit coupling or a Hubbard U. VASP gives the energies, forces and stresses, and our own optimiser moves the atoms and the cell, with the stress corrected for the finite cutoff."}, "structure": {"cell": {"a": 6.825, "b": 8.734, "c": 8.452, "beta": 100.76}, "sites": [["Ba", "2a", 0.1933, 0, 0.2837], ["Ba", "2a", 0.2465, 0.1402, 0.764], ["H", "2a", 0.1911, 0.8008, 0.6097], ["H", "2a", 0.3243, 0.5494, 0.7355], ["H", "2a", 0.376, 0.8377, 0.0074], ["H", "2a", 0.4411, 0.2688, 0.2071], ["B", "2a", 0.0724, 0.3534, 0.056], ["B", "2a", 0.0927, 0.3627, 0.3662], ["B", "2a", 0.1408, 0.634, 0.0544], ["B", "2a", 0.3531, 0.5704, 0.4076], ["B", "2a", 0.369, 0.4634, 0.9624], ["B", "2a", 0.4576, 0.2935, 0.4531], ["O", "2a", 0.0078, 0.5152, 0.0336], ["O", "2a", 0.0362, 0.2919, 0.206], ["O", "2a", 0.0619, 0.7741, 0.0834], ["O", "2a", 0.0871, 0.8722, 0.5589], ["O", "2a", 0.1585, 0.5275, 0.3609], ["O", "2a", 0.2494, 0.2699, 0.4668], ["O", "2a", 0.2665, 0.4659, 0.7904], ["O", "2a", 0.283, 0.3364, 0.0391], ["O", "2a", 0.337, 0.6146, 0.0422], ["O", "2a", 0.4074, 0.7242, 0.4055], ["O", "2a", 0.4138, 0.9463, 0.0186], ["O", "2a", 0.4869, 0.7201, 0.6911], ["O", "2a", 0.4976, 0.9626, 0.549]], "relaxed_in": "rev-vdW-DF2", "starting_structure": "a measured one from the Crystallography Open Database", "before_relaxation": {"space_group": "P2_1", "cell": {"a": 6.828, "b": 8.706, "c": 8.441, "beta": 100.61}, "sites": [["Ba", "2a", 0.1963, 0, 0.2814], ["Ba", "2a", 0.2455, 0.1389, 0.7632], ["H", "2a", 0.159, 0.8218, 0.624], ["H", "2a", 0.297, 0.5288, 0.727], ["H", "2a", 0.3889, 0.854, 0.0228], ["H", "2a", 0.462, 0.2608, 0.221], ["B", "2a", 0.0717, 0.3537, 0.0576], ["B", "2a", 0.0959, 0.362, 0.3684], ["B", "2a", 0.1409, 0.6327, 0.0528], ["B", "2a", 0.3545, 0.5709, 0.4089], ["B", "2a", 0.3665, 0.4606, 0.962], ["B", "2a", 0.4591, 0.2935, 0.4518], ["O", "2a", 0.0081, 0.5165, 0.034], ["O", "2a", 0.0356, 0.294, 0.2084], ["O", "2a", 0.0648, 0.7745, 0.0808], ["O", "2a", 0.0788, 0.8725, 0.5539], ["O", "2a", 0.1614, 0.5272, 0.3617], ["O", "2a", 0.2514, 0.2695, 0.4657], ["O", "2a", 0.2666, 0.463, 0.7915], ["O", "2a", 0.2794, 0.3351, 0.0388], ["O", "2a", 0.3353, 0.6125, 0.0419], ["O", "2a", 0.4078, 0.7248, 0.4072], ["O", "2a", 0.4179, 0.9449, 0.0167], ["O", "2a", 0.4869, 0.7213, 0.6898], ["O", "2a", 0.4963, 0.963, 0.5476]]}}, "values": {"volume_Å3_per_atom": 9.9, "density_g_per_cm3": 3.7, "formation_energy_eV_per_atom": -2.381, "band_gap_eV": 5.39, "least_direct_gap_eV": 5.39, "magnetic_order": "none"}, "measured": ["Measured at an unlisted temperature: a = 6.828 Å, b = 8.706 Å, c = 8.441 Å and β = 100.61° (Wang et al., Inorganic Chemistry, 2012; COD 4328246). The relaxed volume is 0.4% larger. In the measured cell, the relaxed fractional coordinates put every atom but H within 0.07 Å of its measured place, and every H within 0.33 Å. A measured place of H is often rough, above all where it was found with X-rays, which hardly see H and put it too near the atom that it is bonded to."], "notes_on_the_results": {"notes": ["Relaxed Ba₂B₆O₉(OH)₄: space group P2_1, 50 atoms in the primitive cell, 9.90 Å³ per atom, 3.70 g/cm³", "Neighbours: Ba1 has 10 O at 2.65 to 3.10 Å [1 more O at 3.71 Å]. Ba2 has 11 O at 2.76 to 3.13 Å [1 more O at 3.64 Å]. H1 has 1 O at 0.98 Å, and faces 1 O at 2.13 Å (O–H···O 157°). H2 and H3 have 1 O at 0.98 to 0.99 Å, and face 1 O at 1.94 to 2.00 Å (O–H···O 163 to 165°). H4 has 1 O at 1.00 Å, and faces 1 O at 1.72 Å (O–H···O 170°). B1, B2, B5 and B6 have 4 O at 1.44 to 1.52 Å. B3 and B4 have 3 O at 1.37 to 1.39 Å. O1, O3, O6 and O10 have 2 B at 1.37 to 1.52 Å (118 to 122° apart) and 2 Ba at 2.65 to 3.07 Å. O2, O5, O8 and O9 have 2 B at 1.37 to 1.52 Å (111 to 126° apart) and 1 Ba at 2.80 to 3.01 Å. O4, O7 and O11 have 1 H at 0.98 to 0.99 Å, 1 B at 1.47 to 1.49 Å and 2 Ba at 2.80 to 3.10 Å. O12 has 1 H at 1.00 Å, 1 B at 1.49 Å and 1 Ba at 2.89 Å. O13 has 2 B at 1.39 and 1.51 Å (122° apart) and 2 Ba at 2.78 and 3.13 Å. The shortest Ba–B distance is 3.30 Å.", "DFT ends in this structure both from the starting structure and from a learned potential's guess.", "Formation energy: −2.381 eV per atom, from bcc Ba (space group Im-3m), H₂ molecules, α-rhombohedral B (space group R-3m) and O₂ molecules.", "Magnetism: no moments survive from a start with parallel spins.", "Band gap (rev-vdW-DF2): 5.39 eV, direct, at Γ."]}, "run_times": {"this_calculation": ["The learned potential PET-MAD, first guess at the structure, which DFT may not use (50 atoms): 26 s on 4 vCPUs (AMD EPYC).", "VASP, rev-vdW-DF2 single point, 3 runs (50 atoms): from 4.3 min (12 k-points, spin-polarised, light settings) to 5.6 min (40 k-points) on 32 vCPUs, summing to 15 min.", "The learned potential PET-OMat, finite-difference Hessian to precondition DFT's relaxation, 2 runs (50 atoms): 24 s each on 4 vCPUs (Intel Xeon).", "VASP, rev-vdW-DF2 relaxation, 2 runs (50 atoms): 7.5 min (12 k-points, 5 steps) and 26 min (8 k-points, 15 steps) on 32 vCPUs (AMD EPYC).", "VASP, rev-vdW-DF2 single point with band energies (50 atoms, 24 k-points, bands at 75 k-points): 15 min on 32 vCPUs (AMD EPYC).", "Together these used 34 vCPU-hours."]}}